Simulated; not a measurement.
{"step": "(EtCp)* → cyclo[C(CHCH3)CHCHCHCH]* + H*", "abbreviations": {"EtCp": "ethylcyclopentadienyl, C7H9"}, "face": "RuAl(100)", "about": "Part of a network of reactions for the thermal atomic layer deposition of RuAl on itself. The slab was cut from the crystal at rev-vdW-DF2's lattice (a = 2.993 Å), and is 8.8 Å thick, with its lowest 57% of atoms held and Al outermost. In rev-vdW-DF2 it had the lowest surface energy of 8 endings of 5 low-index faces that aren't polar, each in its smallest cell, at chemical potentials midway between those of the film's equilibria with its two neighbouring solids. In rev-vdW-DF2's tests of this slab with Cl, CO and an adatom, a finer k-mesh than the energies' moved an energy of adsorption by up to 0.02 eV (0.9%), a wider cell (where the site was the same) by 0.02 eV (0.9%), and more held layers by 0.02 eV (1.2%), where the percentages are of those energies' mean size.", "method": "Plane-wave PAW DFT in our DFT code. rev-vdW-DF2 made the structures and vibrations, from starts that learned potentials proposed, and r²SCAN+rVV10, optB88-vdW and RPBE are single points on those structures. optB88-vdW is close kin to rev-vdW-DF2, so their agreement shows little, and RPBE has no dispersion, so it binds large fragments too weakly. A star marks what is adsorbed. Each fragment is alone in its cell on a clean face, where a film that grows is crowded and rough. Energies are electronic, with no zero-point energy unless they say so. The slab is Al48Ru36, with its lowest 48 atoms held, in a cell of 1.07 nm² by 27.5 Å, with a dipole correction. Its k-mesh is 2×2 shifted for structures and 3×3 for energies, which are extrapolated from a Gaussian smearing of 0.2 eV. Each energy had a search for lower electronic states. rev-vdW-DF2's also tested for a magnet, and the other methods have spin only where it found one. Wavenumbers are with the slab held still, so by the reduced mass the stretch of a bond to one of its atoms is too low, by up to about half where that atom is much the lighter. Reactants and products are each at their lowest found, and apart, from runs that aren't among those timed here. Atoms count as bonded within 1.22 times the sum of their covalent radii plus 0.1 Å, and hollows of different stacking aren't told apart.", "search": "The learned potential PET-MAD began 18 scans and 40 guesses with the bonds half made, and refined the lowest, which it also tried at 24 other places. Another learned potential climbed from 32 copies of the lowest tops. DFT tried 4 of the lowest paths, and a lower one may exist. Moves between sites and conformers are taken to be faster than the step. One calculator jumped between all these structures, which is the likely cause of any warning on its trajectory's energy.", "known_errors": ["Against 15 barriers of small molecules on Ru, Rh, Ir and NiAl, derived from measurements (three are those of functionals that match molecular beams, one of them RPBE), the mean absolute error was 0.41 eV (46% of the mean size) in rev-vdW-DF2, 0.50 (55%) in r²SCAN+rVV10, 0.35 (39%) in optB88-vdW and 0.16 (18%) in RPBE. On average rev-vdW-DF2 put the 7 from the gas 0.56 eV (77%) too low, the 5 splittings on the surface 0.29 eV (31%) too low and the 3 recombinations 0.28 eV (22%) too high. In rev-vdW-DF2, 29 differences between them of over 0.2 eV (0.87 on average) were 58% off, and 86% had the right sign. So rev-vdW-DF2 missed our pass mark (0.2 eV and 25%, with differences under 50% off and 85% right in sign). RPBE met it. Trends between faces are barely tested. No measured case had a halogen, a precursor or a large ligand, or was on Mo or a silicide.", "A random 162 steps were searched again on PET-MAD alone, about three times as hard and from another seed. In rev-vdW-DF2 its top was over 0.1 eV lower (about 14% of a typical barrier) in 24, and that much higher in 11. Only 10 of the lower ones were converged saddles that lead to the products, and those were at most 0.5 eV lower.", "As a test of the program alone, VASP made r²SCAN+rVV10 single points on the same structures for 1099 steps of smaller fragments without spin. Its barriers differed from our DFT code's by a mean 0.004 eV (0.6% of their mean size), and by at most 0.03."], "outcome": "The top is a saddle that was converged on DFT's forces, with a negative curvature along its mode. DFT relaxations from its two sides gave the structures before and after it. Those could stop at 0.05 eV/Å, so either may be a shelf and no true minimum.", "top_above_the_reactants_eV": {"rev-vdW-DF2": 1.01, "r²SCAN+rVV10": 1.04, "optB88-vdW": 1.08, "RPBE": 1.28, "range": "0.27 eV, 24% of their mean size (0.07 eV without RPBE)"}, "reaction_energy_eV": {"rev-vdW-DF2": -0.32, "r²SCAN+rVV10": -0.14, "optB88-vdW": -0.37, "RPBE": -0.14, "range": "0.23 eV, 95% of their mean size (0.23 eV without RPBE)", "signs": "agree"}, "rates": {"about": "By transition-state theory, at kT/h over the highest in free energy of the top and the two sides, with no tunnelling, diffusion or count of equivalent paths. Where two fragments meet, a constant is per site, and is to be multiplied by both coverages. The adsorbate's atoms vibrate harmonically on a rigid slab, with imaginary modes and those under 50 cm⁻¹ raised to that, which understates the entropy of what is loosely bound.", "°C": [200, 300, 400], "forward": {"rev-vdW-DF2_zero_point_change_to_the_top_eV": -0.2, "rev-vdW-DF2_prefactor_over_the_top_at_300_°C_per_s": "1.0e+12", "log10_rate_constant_per_s": {"rev-vdW-DF2": [3.4, 4.9, 6.0], "r²SCAN+rVV10": [3.0, 4.6, 5.8], "optB88-vdW": [2.5, 4.2, 5.4], "RPBE": [0.4, 2.5, 4.0], "range": [3.0, 2.4, 2.0], "range_without_RPBE": [0.9, 0.7, 0.6]}}, "backward": {"rev-vdW-DF2_zero_point_change_to_the_top_eV": -0.05, "rev-vdW-DF2_prefactor_over_the_top_at_300_°C_per_s": "1.4e+13", "log10_rate_constant_per_s": {"rev-vdW-DF2": [-0.5, 1.9, 3.6], "r²SCAN+rVV10": [1.1, 3.2, 4.7], "optB88-vdW": [-1.9, 0.8, 2.6], "RPBE": [-1.6, 1.0, 2.9], "range": [3.0, 2.4, 2.1], "range_without_RPBE": [3.0, 2.4, 2.1]}}}, "in_rev-vdW-DF2": {"apart": {"(EtCp)*": "C to 1 Al", "cyclo[C(CHCH3)CHCHCHCH]*": "C to 1 Al (×5)", "H*": "H to 1 Al"}, "along_the_path": {"before": {"eV_against_the_top_on_the_structures_mesh": -0.97, "parting_C5–H6_Å": 1.11, "bonded": "C to 1 Al"}, "top": {"eV_against_the_top_on_the_structures_mesh": 0.0, "parting_C5–H6_Å": 1.58, "bonded": "H to 1 Al; C to 1 Al (×2)"}, "after": {"eV_against_the_top_on_the_structures_mesh": -0.83, "parting_C5–H6_Å": 2.37, "bonded": "C to 1 Al (×3); H to 1 Ru"}}, "at_the_top": {"bonds_to_the_slab_Å": {"H6–Al(s)": [1.91], "C9–Al(s)": [2.3], "C15–Al(s)": [2.28]}, "own_bonds_Å": {"C1–C5": 1.5, "C5–C8": 1.42, "C8–C9": 1.45, "C9–C11": 1.46, "C11–C13": 1.38, "C8–C15": 1.44, "C13–C15": 1.46}, "bader_charge_e": -1.41, "bader_charges_e": {"C1": 0.01, "C5": -0.13, "C8": -0.03, "C9": -0.4, "C11": -0.09, "C13": -0.1, "C15": -0.39}, "work_function_eV": {"clean": 3.36, "with_it": 3.45}, "largest_move_of_a_slab_atom_Å": 0.21, "wavenumbers_cm-1": "1178i 72 80 87 155 175 196 218 234 262 392 442 587 596 631 709 732 764 788 811 847 892 941 968 979 1007 1016 1061 1074 1162 1206 1210 1288 1308 1343 1362 1391 1441 1455 1475 2723 2928 2983 3013 3042 3051 3071 3091", "structure_Å": "C1 0.00 0.00 2.84; H2 0.63 0.66 2.19; H3 -1.03 0.37 2.79; H4 0.39 0.18 3.86; C5 0.10 -1.44 2.43; H6 0.27 -1.35 0.86; H7 -0.77 -2.07 2.68; C8 1.36 -2.10 2.52; C9 2.67 -1.48 2.45; H10 2.85 -0.46 2.81; C11 3.64 -2.55 2.67; H12 4.70 -2.40 2.84; C13 2.98 -3.76 2.63; H14 3.44 -4.74 2.78; C15 1.56 -3.52 2.40; H16 0.79 -4.24 2.68; Al(s) -1.39 -1.83 0.03; Al(s) 2.84 -1.05 0.20; Al(s) 1.23 -3.55 0.15"}}, "run_times": ["a search for a fragment's poses with the learned potential PET-MAD (100 atoms): 934 s on 16 vCPUs (AMD EPYC).", "a search for a step's saddles with the learned potential PET-MAD (100 atoms): 1,226 s on 16 vCPUs (AMD EPYC).", "rev-vdW-DF2 search for a saddle and its ends in our DFT code, with the learned potential PET-MAD choosing the steps, 2 runs (100 atoms): 373 to 853 s each on 16 vCPUs (AMD EPYC).", "rev-vdW-DF2 relaxation of a slab in our DFT code (84 atoms): 28 s on 16 vCPUs (AMD EPYC).", "rev-vdW-DF2 single point on a slab in our DFT code, with a search for lower electronic states, 3 runs (84 to 100 atoms): 16 to 370 s each on 16 vCPUs (AMD EPYC).", "r²SCAN+rVV10 single point on a slab in our DFT code, with a search for lower electronic states, 2 runs (84 to 100 atoms): 105 to 144 s each on 16 vCPUs (AMD EPYC).", "optB88-vdW single point on a slab in our DFT code, with a search for lower electronic states, 2 runs (84 to 100 atoms): 30 to 44 s each on 16 vCPUs (AMD EPYC).", "RPBE single point on a slab in our DFT code, with a search for lower electronic states, 2 runs (84 to 100 atoms): 25 to 34 s each on 16 vCPUs (AMD EPYC).", "searches for saddles and their ends with a learned potential, and not DFT (100 atoms): 27 s on one shared H100.", "rev-vdW-DF2 force constants of an adsorbate by finite differences in our DFT code, 3 runs (100 atoms): 312 to 552 s each on 16 vCPUs (AMD EPYC)."]}